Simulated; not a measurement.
{"title": "A matched pair for the selective deposition of Ru: RuO₄, with SiMe₂(NMe₂)₂ as the inhibitor, on Ru(0001) and on SiO₂", "precursor": "RuO₄ [ruthenium tetroxide]", "inhibitor": "SiMe₂(NMe₂)₂ [bis(dimethylamino)dimethylsilane]", "co-reactant": "H₂ [hydrogen]", "series": ["Selective deposition: each precursor, after SiMe₂(NMe₂)₂ [bis(dimethylamino)dimethylsilane], on two surfaces. The first is bare Ru(0001), and the second is amorphous SiO₂ with 4.1 OH per nm²", "Selective deposition: RuO₄ [ruthenium tetroxide], after each inhibitor, on two surfaces. The first is bare Ru(0001), and the second is amorphous SiO₂ with 4.1 OH per nm²"], "method": "Plane-wave PAW DFT, on periodic slabs. Learned potentials quenched any glass and proposed the poses and paths, and r²SCAN+rVV10 refined the lowest, so it gives the structures, bond lengths and charges. The other functionals' energies are single points on those structures, with hybrids only where the slab has a gap. A lower pose or path may exist, and only a few sorts of first reaction were searched. On a layer those were up to three sorts at what is left of the surface, and one attack on the inhibitor.", "known_errors": "Such calculations failed our test of whether they predict a measured selectivity. A kinetic rule, which we fixed beforehand, turned their energies into a call of growth on one surface, on the other, or with no selectivity. It was right for 22 of 50 published cases (44%), where always saying “no selectivity” is right for 25. Of the 25 selective cases it got 6 and had 3 backwards, and it called 9 of the other 25 selective. Where all the functionals agreed it was right for 19 of 38. On 24 further cases it got 11, as does that same guess. This tests the slabs, the energies and that rule together, and says nothing of any one energy's accuracy. The simpler comparisons of rates that are given here weren't tested themselves, and neither they nor the methods' agreement should be read as a forecast of whether or where a film grows. Each surface is one small, ideal patch, which is taken to stay as it is. A rate is that of the most reactive site that was found, however scarce, so a face with few such sites can seem as reactive as one with many. Steps, grain boundaries, dirt, later reactions, the precursor's decomposition in the gas and the growth of nuclei are left out, so a ratio of first steps' rates isn't a film's selectivity. This method's transition states missed our check against measurements: r²SCAN+rVV10 put 18 of 19, mostly of small molecules on silicon and metals, lower against the gas than experiments do, and was off by 0.38 eV on average (76% of their mean size, or 3.7 decades in a rate at 250 °C), and rev-vdW-DF2 by 0.30 eV (59%). A second check judged r²SCAN+rVV10's mean errors by pass marks that we fixed beforehand. Its measurements are mostly of small molecules, and its desorptions mostly of weakly bound ones, near 200 K. The 55 free-energy barriers to desorption from metals were 22% off, mostly too high, which passes, but is no better than guessing one value for all (rev-vdW-DF2 was 30% off, mostly too low, and misses). Without Au and Ag r²SCAN+rVV10's error is 32%, which would miss. The 31 on bare oxides and graphite were 18% off, which passes (rev-vdW-DF2 was 29% off, and misses). The 20 prefactors of desorption were 1.5 decades off, mostly too high, which only just passes, but is no better than guessing one value for all. The 16 free-energy barriers to a first reaction on metals were 26% off, mostly too low, which misses (rev-vdW-DF2 was 26% off, mostly too low, and misses). The 14 free-energy barriers to a layer's decomposition on metals were 51% off, mostly too high, which misses, and is no better than guessing one value for all (rev-vdW-DF2 was 50% off, and misses). The worst was four times too high, in a perfect layer that left its fragments no free site, and 3 more layers gave no value. The 10 chances that a precursor reacts at a collision were 4.2 decades off, too high in 8, which misses, and is no better than guessing one value for all (rev-vdW-DF2 was 4.0 decades off, too high in 8, and misses). About half of those references are our estimates from the dose that saturates a face, whereas the calculation is for its best site. The 12 chances that H₂ or CH₄ reacts at a collision with a metal were 1.6 decades off, too high in 12, which passes (rev-vdW-DF2 was 1.0 decades off, too high in 10, and passes). The 43 full layers' densities were 27% off, which misses. On metals the outcome was right for 42 of 43 molecules that react on heating, and 18 of 27 that leave whole, which misses. Another 5 of its slowest cases hadn't ended. No rate was checked for a precursor of Mo, Ru or Hf, on a native oxide, or for any precursor on a layer. The SiO₂ slab isn't in its lowest form. The values here count from the slab as it was prepared, unless they say otherwise.", "definitions": "Energies are electronic ones, in eV, with no zero-point term. A binding energy, a top and a reaction energy count from the surface and the molecule apart, and are negative where they lie lower. A reaction's top is its highest saddle, or what stands in for one, and its products may lie higher still. Its barrier is that top above the whole molecule's bound state, as it's given. No barrier was searched between that state and the gas or a path's start, so the desorption barrier is taken as the binding's size. A reaction's values are those of the site where its path was followed, and its product may lie lower at another. A table of the fastest reaction's rates takes each method's own fastest at each temperature. But on a layer each reaction's way in from the gas was followed too, and gives the top where it's the harder step. A layer's loss counts from the intact layer, with any co-reactant apart. It's that of one of the better-held molecules, so a weaker one may go sooner, and the last ones later. A method that has no value for it is given r²SCAN+rVV10's in the fates. Those and the uptakes are a freshly dosed layer's, before any co-reactant. A star marks what is bound to the surface, and ·H a molecule or ligand that has taken up a hydrogen.", "rates": {"about": "Rates are by transition-state theory, from each named method's energies on r²SCAN+rVV10's structures, with a value for each temperature. The spread is the range of the methods' logarithms. rev-vdW-DF2 and optB88-vdW are close kin, so their agreement shows little. Gases are ideal, with their translation, rigid rotation, symmetry number and spin. Calculated vibrations are r²SCAN+rVV10's harmonic ones, of the whole molecule and of the surface's light atoms that it engages. A small imaginary one counts as real, and any under 50 cm⁻¹ is raised to that. Vibrations from the clean face are r²SCAN+rVV10's harmonic ones for the same sort of state without the inhibitor, so they leave out any entropy that crowding takes. Estimated vibrations come from a rule of ours, which turns a gas's rigid motions into soft vibrations and is fitted to calculated ones, so their prefactors are only typical ones. On 919 calculated states, most of them outside that fit, it misses the free energy's thermal part by 12% on average (about 13-fold in a rate at 280 °C), and by far more with bulky ligands, so it's shifted to match a like calculated state where there is one. Every site is taken to cover 0.2 nm², to match the calculated one, to ignore its neighbours and to trap each molecule that strikes it while it's empty. Desorption follows from that by detailed balance. “At once” marks a constant over kT/h, about 10¹³ s⁻¹, where this theory fails and no spread is given. A reaction's rate is how fast an unreacted site is converted for good, if that were its only reaction. A product can fall back until its by-product leaves, or until a further step uses it up, which is assumed to take a second. Only the time that a site spends unreacted is counted, so a rate can exceed that step's. A reaction with no barrier, whose product lies below the bound molecule, is taken straight from the gas, with no wait as that molecule, so its rate is an upper limit. A layer's group that leaves as a molecule counts as lost only once it's in the gas. An H atom that splits off an arriving molecule on a metal is assumed not to return. The rate includes the wait for a molecule, so it can't exceed the collisions, and methods that all reach that limit may still differ on the barrier. Tunnelling, other conformers and a weakly bound molecule's free gliding are left out, so the spread isn't the whole error. These are single steps on an ideal face, and not rates of growth.", "celsius": [150, 250, 350], "pressures_Pa": {"inhibitor": 100, "co-reactant": 100}}, "surfaces": {"Ru(0001)": {"is": "bare Ru(0001)", "work_function_eV": {"r²SCAN+rVV10": 5.15}}, "SiO₂": {"is": "amorphous SiO₂ with 4.1 OH per nm²", "note": "This is one patch of 1.5 nm² of one glass, whose sites differ from each other and from other patches'. It has strained small rings, and hollows about 5 Å deep.", "slab's_band_edges_from_the_vacuum_eV": {"r²SCAN+rVV10": {"highest_filled": -8.15, "lowest_empty": -1.93}, "HSE06-D3(BJ)": {"highest_filled": -9.09, "lowest_empty": -1.75}}}}, "precursor_on_the_clean_surfaces": {"Ru(0001)": {"cell": "1.01 nm², 64 atoms before the gas, 3×3 k-points and 540 eV", "doubts": ["Some of these results are doubtful; see the notes after them."], "whole_molecule": {"held_by": "9 bonds between its O and the face's Ru and 1 bond between its Ru and the face's Ru", "shortest_distances_Å": {"its O to the face's Ru": 2.13, "its Ru to the face's Ru": 2.78}, "its_most_stretched_bond": "Ru–O, by 17%", "bader_charge_of_the_bound_molecule_e": -1.9, "binding_energy_eV": {"r²SCAN+rVV10": -4.76, "rev-vdW-DF2": -4.09, "optB88-vdW": -4.15, "spread": "0.67 eV (14%)"}, "vibrations": "calculated", "desorption": {"log10_prefactor_per_second_at_250_C": 16.8, "log10_rate_constant_per_second": {"r²SCAN+rVV10": [-39.2, -28.5, -21.2], "rev-vdW-DF2": [-31.1, -21.9, -15.7], "optB88-vdW": [-31.9, -22.5, -16.2], "spread": [8.1, 6.6, 5.5]}}}, "fastest_reaction_by_r²SCAN+rVV10_at_250_C": {"equation": "RuO₄ → RuO₃* + O*", "doubts": ["Some of these results are doubtful; see the notes after them."], "sort": "scission of its Ru–O bond", "lengths_at_its_top_Å": {"Ru–O, parting": 2.31}, "bader_charge_of_the_gas's_atoms_at_its_end_e": -2.4, "barrier_eV": "Its top lies below the bound state that is given.", "top_eV": {"r²SCAN+rVV10": -5.26, "rev-vdW-DF2": -4.54, "optB88-vdW": -4.56, "spread": "0.72 eV (14%)"}, "reaction_energy_eV": {"r²SCAN+rVV10": -5.64, "rev-vdW-DF2": -4.83, "optB88-vdW": -4.86, "spread": "0.81 eV (14%)"}, "vibrations": "calculated", "notes_on_the_results": {"doubts": ["One of its bonds parts where no saddle was located, so its saddle is that of another stage.", "Its reaction energy is that of a lower form of the product, to which no way was calculated."]}}, "log10_rate_of_the_fastest_reaction_per_site_per_second": {"r²SCAN+rVV10": [4.3, 4.3, 4.2], "rev-vdW-DF2": [4.3, 4.3, 4.2], "optB88-vdW": [4.3, 4.3, 4.2], "spread": [0.0, 0.0, 0.0]}, "notes_on_the_results": {"doubts": ["The search for poses also met a reacted state (RuO₄ → RuO₂* + O* + O*) at about -6.7 eV in r²SCAN+rVV10, below the bound molecule and every product on the surface that is given. No path to it is given, so the molecule may be held more firmly than these values and rates suggest.", "One of its paths starts from a minimum at about -5.3 eV in r²SCAN+rVV10, which lies below the bound molecule but wasn't counted as whole. A molecule that settles there is held more firmly, and may face higher barriers, than is given."]}}, "SiO₂": {"cell": "1.45 nm², 101 atoms before the gas, 1×1 k-points and 540 eV", "whole_molecule": {"held_by": "no bond or hydrogen bond, going by distances", "shortest_distances_Å": {"its Ru to the face's O": 3.24}, "bader_charge_of_the_bound_molecule_e": -0.02, "binding_energy_eV": {"r²SCAN+rVV10": -0.64, "rev-vdW-DF2": -0.49, "optB88-vdW": -0.7, "HSE06-D3(BJ)": -0.7, "ωB97M-V": -0.62, "spread": "0.21 eV (33%)"}, "vibrations": "calculated", "desorption": {"log10_prefactor_per_second_at_250_C": 15.2, "log10_rate_constant_per_second": {"r²SCAN+rVV10": [8.9, 10.1, 10.9], "rev-vdW-DF2": [10.6, 11.5, 12.1], "optB88-vdW": [8.2, 9.5, 10.4], "HSE06-D3(BJ)": [8.2, 9.6, 10.5], "ωB97M-V": [9.1, 10.3, 11.1], "spread": [2.4, 2.0, 1.7]}}}, "fastest_reaction_by_r²SCAN+rVV10_at_250_C": {"equation": "O–H* + RuO₄ → O–RuO₃(OH)*", "doubts": ["Some of these results are doubtful; see the notes after them."], "sort": "addition of the face's O–H to its oxo ligand", "lengths_at_its_top_Å": {"O–H, parting": 1.39, "H–O, forming": 1.07, "Ru–O, forming": 2.22}, "bader_charge_of_the_gas's_atoms_at_its_end_e": -0.1, "barrier_eV": {"r²SCAN+rVV10": 1.28, "optB88-vdW": 1.24, "HSE06-D3(BJ)": 1.5, "ωB97M-V": 1.59}, "top_eV": {"r²SCAN+rVV10": 0.64, "rev-vdW-DF2": 0.71, "optB88-vdW": 0.53, "HSE06-D3(BJ)": 0.81, "ωB97M-V": 0.97, "spread": "0.44 eV (69%)"}, "reaction_energy_eV": {"r²SCAN+rVV10": 0.51, "rev-vdW-DF2": 0.62, "optB88-vdW": 0.41, "HSE06-D3(BJ)": 0.64, "ωB97M-V": 0.67, "spread": "0.26 eV (51%)"}, "vibrations": "calculated", "log10_prefactor_per_second_at_250_C": 11.0, "notes_on_the_results": {"doubts": ["By r²SCAN+rVV10 at 250 °C its product mostly falls back, so its rate rests on the assumed further step, and would be higher if that is quicker."]}}, "log10_rate_of_the_fastest_reaction_per_site_per_second": {"r²SCAN+rVV10": [-19.1, -17.8, -16.9], "rev-vdW-DF2": [-20.4, -18.8, -17.7], "optB88-vdW": [-17.9, -16.8, -16.0], "HSE06-D3(BJ)": [-20.7, -19.1, -17.9], "ωB97M-V": [-21.1, -19.4, -18.2], "spread": [3.2, 2.6, 2.2]}}}, "inhibitor_on_the_clean_surfaces": {"Ru(0001)": {"cell": "1.01 nm², 64 atoms before the gas, 3×3 k-points and 510 eV", "whole_molecule": {"held_by": "2 bonds between its N and the face's Ru", "shortest_distances_Å": {"its N to the face's Ru": 2.3}, "its_most_stretched_bond": "Si–N, by 4%", "bader_charge_of_the_bound_molecule_e": 0.05, "binding_energy_eV": {"r²SCAN+rVV10": -2.08, "rev-vdW-DF2": -1.63, "optB88-vdW": -1.66, "spread": "0.45 eV (22%)"}, "vibrations": "calculated", "desorption": {"log10_prefactor_per_second_at_250_C": 20.5, "log10_rate_constant_per_second": {"r²SCAN+rVV10": [-3.6, 1.0, 4.1], "rev-vdW-DF2": [1.7, 5.3, 7.8], "optB88-vdW": [1.4, 5.0, 7.5], "spread": [5.3, 4.3, 3.7]}}}, "fastest_reaction_by_r²SCAN+rVV10_at_250_C": {"equation": "SiMe₂(NMe₂)₂ → C₆H₁₇N₂Si* + H*, by C–H scission", "doubts": ["Some of these results are doubtful; see the notes after them."], "sort": "scission of one of its C–H bonds", "lengths_at_its_top_Å": {"C–H, parting": 1.42}, "bader_charge_of_the_gas's_atoms_at_its_end_e": -0.55, "barrier_eV": {"r²SCAN+rVV10": 0.23, "rev-vdW-DF2": 0.26, "optB88-vdW": 0.39, "spread": "0.16 eV (70%)"}, "top_eV": {"r²SCAN+rVV10": -1.84, "rev-vdW-DF2": -1.37, "optB88-vdW": -1.27, "spread": "0.57 eV (31%)"}, "reaction_energy_eV": {"r²SCAN+rVV10": -2.75, "rev-vdW-DF2": -2.23, "optB88-vdW": -2.15, "spread": "0.60 eV (22%)"}, "vibrations": "calculated", "log10_prefactor_per_second_at_250_C": 12.3, "notes_on_the_results": {"doubts": ["Its reaction energy is that of a lower form of the product, to which no way was calculated."]}}, "log10_rate_of_the_fastest_reaction_per_site_per_second": {"r²SCAN+rVV10": [5.3, 5.3, 5.2], "rev-vdW-DF2": [5.3, 5.3, 5.2], "optB88-vdW": [5.3, 5.3, 5.2], "spread": [0.0, 0.0, 0.0]}, "other_reactions": [{"equation": "SiMe₂(NMe₂)₂ → SiMe₂(NMe₂)* + NMe₂*", "r²SCAN+rVV10": {"top_eV": -1.46, "reaction_energy_eV": -2.41}, "notes_on_the_results": {"doubts": ["At 250 °C its product mostly falls back."]}}]}, "SiO₂": {"cell": "1.45 nm², 101 atoms before the gas, 1×1 k-points and 540 eV", "whole_molecule": {"held_by": "2 hydrogen bonds between its N and the face's H", "shortest_distances_Å": {"its N to the face's H": 1.6}, "bader_charge_of_the_bound_molecule_e": 0.17, "binding_energy_eV": {"r²SCAN+rVV10": -1.3, "rev-vdW-DF2": -1.23, "optB88-vdW": -1.45, "HSE06-D3(BJ)": -1.28, "ωB97M-V": -1.21, "spread": "0.24 eV (18%)"}, "vibrations": "calculated", "desorption": {"log10_prefactor_per_second_at_250_C": 20.2, "log10_rate_constant_per_second": {"r²SCAN+rVV10": [5.7, 8.5, 10.3], "rev-vdW-DF2": [6.5, 9.1, 10.9], "optB88-vdW": [3.9, 7.0, 9.1], "HSE06-D3(BJ)": [5.9, 8.6, 10.4], "ωB97M-V": [6.7, 9.3, 11.0], "spread": [2.3, 1.9]}}}, "fastest_reaction_by_r²SCAN+rVV10_at_250_C": {"equation": "O–H* + SiMe₂(NMe₂)₂ → O–SiMe₂(NMe₂)* + HNMe₂", "sort": "exchange of its NMe₂ with the face's O–H", "lengths_at_its_top_Å": {"O–H, parting": 1.95, "H–N, forming": 1.02, "Si–O, forming": 2.2}, "barrier_eV": {"r²SCAN+rVV10": 0.5, "rev-vdW-DF2": 0.55, "optB88-vdW": 0.45, "HSE06-D3(BJ)": 0.6, "ωB97M-V": 0.35, "spread": "0.25 eV (50%)"}, "top_eV": {"r²SCAN+rVV10": -0.8, "rev-vdW-DF2": -0.68, "optB88-vdW": -0.99, "HSE06-D3(BJ)": -0.69, "ωB97M-V": -0.86, "spread": "0.31 eV (39%)"}, "desorption_barrier_of_the_by_product_eV": {"r²SCAN+rVV10": 0.41, "rev-vdW-DF2": 0.37, "optB88-vdW": 0.54, "HSE06-D3(BJ)": 0.41, "ωB97M-V": 0.45, "spread": "0.17 eV (41%)"}, "vibrations": "calculated", "log10_prefactor_per_second_at_250_C": 11.3}, "log10_rate_of_the_fastest_reaction_per_site_per_second": {"r²SCAN+rVV10": [3.6, 2.3, 1.4], "rev-vdW-DF2": [2.3, 0.4], "optB88-vdW": [4.6, 4.1, 2.9], "HSE06-D3(BJ)": [2.3, 0.4], "ωB97M-V": [4.4, 2.9, 1.8]}}}, "inhibitor_layers": {"Ru(0001)": {"form": "a layer of SiC₆H₁₇N₂ from SiMe₂(NMe₂)₂, held by C–Ru and N–Ru bonds (SiMe₂(NMe₂)₂ → SiC₆H₁₇N₂* + ½ H₂)", "molecules_in_the_cell": 3, "molecules_per_nm2": 1.9, "height_Å": 5.5, "bonds_to_the_face": {"C–Ru": {"for_each_molecule": 1.7, "mean_Å": 2.22}, "N–Ru": {"for_each_molecule": 1.3, "mean_Å": 2.29}}, "share_of_the_face_hidden_from_above": 0.93, "widest_opening_from_above_Å": 1.3, "widest_opening_with_one_missing_Å": 5.4, "energy_of_adding_the_first_eV": {"r²SCAN+rVV10": -2.2, "rev-vdW-DF2": -1.79, "optB88-vdW": -1.77, "spread": "0.43 eV (20%)"}, "loss_by_heat": {"equation": "C₆H₁₇N₂Si* → CH₂* + C₅H₁₅N₂Si*", "doubts": ["Only the scission of one of each molecule's Si–C bonds was searched. Its other bonds may part far sooner.", "Some of these results are doubtful; see the notes after them."], "top_eV": {"r²SCAN+rVV10": 0.22, "rev-vdW-DF2": 0.22, "optB88-vdW": 0.38, "spread": "0.16 eV (73%)"}, "reaction_energy_eV": {"r²SCAN+rVV10": -0.59, "rev-vdW-DF2": -0.53, "optB88-vdW": -0.32, "spread": "0.27 eV (46%)"}, "vibrations": "calculated and estimated", "log10_rate_of_crossing_its_top_per_molecule_per_second": {"r²SCAN+rVV10": [10.8, 11.1, 11.4], "rev-vdW-DF2": [10.8, 11.2, 11.4], "optB88-vdW": [8.9, 9.6, 10.1], "spread": [1.9, 1.6, 1.3]}, "notes_on_the_results": {"doubts": ["By r²SCAN+rVV10 at 250 °C its product mostly falls back, so its rate of crossing is an upper limit on its decomposing by this path.", "In C₆H₁₇N₂Si* → CH₂* + C₅H₁₅N₂Si* nothing was followed to the gas. Its products were reached by no joined path, and may still lie far above their lowest places. So the molecule may decompose nearly as fast as it crosses that top.", "Its reaction energy is that of a lower form of the product, to which no way was calculated."]}}, "loss_by_H₂": {"equation": "C₆H₁₇N₂Si* + H₂ → SiMe₂(NMe₂)₂ + H*", "doubts": ["Some of these results are doubtful; see the notes after them."], "top_eV": {"r²SCAN+rVV10": 0.23, "rev-vdW-DF2": 0.31, "optB88-vdW": 0.35, "spread": "0.12 eV (52%)"}, "reaction_energy_with_the_by_product_in_the_gas_eV": {"r²SCAN+rVV10": 0.63, "rev-vdW-DF2": 0.38, "optB88-vdW": 0.56, "spread": "0.25 eV (40%)"}, "vibrations": "calculated", "log10_rate_per_molecule_per_second": {"r²SCAN+rVV10": [0.7, 1.6, 2.1], "rev-vdW-DF2": [0.1, 0.9, 1.4], "optB88-vdW": [-0.5, 0.5]}, "notes_on_the_results": {"doubts": ["The layer is crowded, in that its weakest molecule gains 1.4 eV less than a lone one in r²SCAN+rVV10. Any one molecule's loss can relieve that, so a fast loss may only thin the layer."]}}}, "SiO₂": {"form": "a layer of SiC₄H₁₂N from SiMe₂(NMe₂)₂, held by Si–O bonds, in place of some of the face's H (SiMe₂(NMe₂)₂ + H* → SiC₄H₁₂N* + C₂H₇N)", "molecules_in_the_cell": 3, "molecules_per_nm2": 2.1, "height_Å": 3.8, "bonds_to_the_face": {"Si–O": {"for_each_molecule": 1.0, "mean_Å": 1.68}}, "share_of_the_face_hidden_from_above": 0.74, "widest_opening_from_above_Å": 4.0, "widest_opening_with_one_missing_Å": 6.1, "face's_protons_left_in_the_cell": {"O–H": 3}, "energy_of_adding_the_first_eV": {"r²SCAN+rVV10": -1.47, "rev-vdW-DF2": -1.4, "optB88-vdW": -1.56, "HSE06-D3(BJ)": -1.49, "ωB97M-V": -1.41, "spread": "0.16 eV (11%)"}, "loss_by_heat": {"equation": "C₄H₁₂NOSi* + H* → C₄H₁₃NOSi", "doubts": ["Some of these results are doubtful; see the notes after them."], "top_eV": {"r²SCAN+rVV10": 2.06, "rev-vdW-DF2": 1.89, "optB88-vdW": 1.96, "HSE06-D3(BJ)": 2.03, "ωB97M-V": 2.03, "spread": "0.17 eV (8%)"}, "reaction_energy_with_the_by_product_in_the_gas_eV": {"r²SCAN+rVV10": 2.52, "rev-vdW-DF2": 2.26, "optB88-vdW": 2.59, "HSE06-D3(BJ)": 2.54, "ωB97M-V": 2.56, "spread": "0.33 eV (13%)"}, "vibrations": "calculated", "log10_rate_per_molecule_per_second": {"r²SCAN+rVV10": [-11.2, -6.6, -3.4], "rev-vdW-DF2": [-9.2, -4.9, -2.0], "optB88-vdW": [-10.5, -5.7, -2.6], "HSE06-D3(BJ)": [-10.9, -6.3, -3.2], "ωB97M-V": [-10.9, -6.3, -3.2], "spread": [2.0, 1.7, 1.4]}, "notes_on_the_results": {"doubts": ["Another proposed path, which might be lower, came to nothing in DFT.", "A path with a saddle 0.22 eV lower was passed over, for its poorer product or its other stages.", "The layer is crowded, in that its weakest molecule gains 0.5 eV less than a lone one in r²SCAN+rVV10. Any one molecule's loss can relieve that, so a fast loss may only thin the layer."]}}, "loss_by_H₂": {"equation": "C₄H₁₂NSi* + H₂ → C₄H₁₃NSi + H*", "doubts": ["Some of these results are doubtful; see the notes after them."], "top_eV": {"r²SCAN+rVV10": 2.58, "rev-vdW-DF2": 2.46, "optB88-vdW": 2.59, "HSE06-D3(BJ)": 2.54, "ωB97M-V": 2.76, "spread": "0.30 eV (12%)"}, "reaction_energy_with_the_by_product_in_the_gas_eV": {"r²SCAN+rVV10": 1.38, "rev-vdW-DF2": 1.21, "optB88-vdW": 1.52, "HSE06-D3(BJ)": 1.34, "ωB97M-V": 1.49, "spread": "0.31 eV (22%)"}, "vibrations": "calculated", "log10_rate_per_molecule_per_second": {"r²SCAN+rVV10": [-27.7, -21.8, -17.7], "rev-vdW-DF2": [-26.4, -20.7, -16.8], "optB88-vdW": [-27.9, -21.9, -17.8], "HSE06-D3(BJ)": [-27.3, -21.4, -17.4], "ωB97M-V": [-30.0, -23.6, -19.2], "spread": [3.6, 2.9, 2.4]}, "notes_on_the_results": {"doubts": ["The layer is crowded, in that its weakest molecule gains 0.5 eV less than a lone one in r²SCAN+rVV10. Any one molecule's loss can relieve that, so a fast loss may only thin the layer."]}}}}, "precursor_on_a_full_layer": {"Ru(0001)": {"note": "These take the layer as given, though r²SCAN+rVV10 doesn't show it to stay at 150 or 250 or 350 °C.", "cell": "1.57 nm², with 178 atoms in the slab and its layer, 2×2 k-points and a cutoff of 540 eV", "doubts": ["Some of these results are doubtful; see the notes after them."], "not_searched": ["No further reaction was searched, since in the learned potential the precursor reacts freely with the face itself."], "whole_molecule": {"held_by": "the charge that it has traded with the surface, with no bond or hydrogen bond, going by distances", "shortest_distances_Å": {"its O to an inhibitor's H": 2.16}, "height_of_its_Ru_above_the_undisturbed_layer's_highest_heavy_atom_Å": 0.1, "bader_charge_of_the_bound_molecule_e": -0.82, "binding_energy_eV": {"r²SCAN+rVV10": -1.58, "rev-vdW-DF2": -1.3, "optB88-vdW": -1.48, "spread": "0.28 eV (18%)"}, "vibrations": "estimated", "desorption": {"log10_prefactor_per_second_at_250_C": 15.4, "log10_rate_constant_per_second": {"r²SCAN+rVV10": [-2.1, 1.3, 3.5], "rev-vdW-DF2": [4.0, 5.8], "optB88-vdW": [-0.9, 2.2, 4.3]}}}, "fastest_reaction_by_r²SCAN+rVV10_at_250_C": {"doubts": ["Its top is a structure with a sum of its reacting bonds' lengths held where, in DFT's own scan along that, the force on its spring changed sign.", "Some of these results are doubtful; see the notes after them."], "sort": "scission of its Ru–O bond", "lengths_at_its_top_Å": {"Ru–O, parting": 2.49}, "reaction_energy_eV": {"r²SCAN+rVV10": -5.75, "rev-vdW-DF2": -5.01, "optB88-vdW": -5.11, "spread": "0.74 eV (13%)"}, "vibrations": "from the clean face and estimated", "notes_on_the_results": {"doubts": ["A constrained structure stands in for its transition state, so its rate is rough.", "The search moved inhibitors by up to 2.4 Å across the face, and the energies include that. No barrier to those moves was calculated, so the layer may block more than this shows.", "Other bonds changed too, or an inhibitor was pushed up, and the energies include that."]}}, "log10_rate_of_the_fastest_reaction_per_site_per_second": {"r²SCAN+rVV10": [4.3, 4.3, 4.2], "rev-vdW-DF2": [4.3, 4.3, 4.2], "optB88-vdW": [4.3, 4.3, 4.2], "spread": [0.0, 0.0, 0.0]}, "other_reactions": [{"equation": "RuO₄ → its products* (Ru–O parted)", "doubts": ["Some of these results are doubtful; see the notes after them."], "r²SCAN+rVV10": {"reaction_energy_eV": -5.63}, "notes_on_the_results": {"doubts": ["No barrier was found.", "That nothing hinders its way from the gas is the learned potential's finding alone.", "The search moved inhibitors by up to 2.4 Å across the face, and the energies include that. No barrier to those moves was calculated, so the layer may block more than this shows."]}}], "notes_on_the_results": {"doubts": ["The bound precursor is partly or wholly an ion, with no bond to the face or the layer. Such ions repel, so this binding holds only for about one to a cell, and doesn't show that they would fill the sites. No hybrid checked that transfer of charge, which semilocal functionals tend to overstate."]}}}, "precursor_on_a_layer_with_one_molecule_missing": {"Ru(0001)": {"note": "These take the layer as given, though r²SCAN+rVV10 doesn't show it to stay at 150 or 250 or 350 °C.", "cell": "1.57 nm², with 152 atoms in the slab and its layer, 2×2 k-points and a cutoff of 540 eV", "not_searched": ["No further reaction was searched, since in the learned potential the precursor reacts freely with the face itself."], "whole_molecule": {"held_by": "bonding of its O to the face's Ru", "shortest_distances_Å": {"its O to the face's Ru": 1.95}, "height_of_its_Ru_above_the_undisturbed_layer's_highest_heavy_atom_Å": -2.0, "bader_charge_of_the_bound_molecule_e": -1.58, "binding_energy_eV": {"r²SCAN+rVV10": -4.93, "rev-vdW-DF2": -4.32, "optB88-vdW": -4.46, "spread": "0.61 eV (12%)"}, "vibrations": "estimated", "desorption": {"log10_prefactor_per_second_at_250_C": 17.7, "log10_rate_constant_per_second": {"r²SCAN+rVV10": [-40.8, -29.6, -22.0], "rev-vdW-DF2": [-33.6, -23.7, -17.1], "optB88-vdW": [-35.2, -25.1, -18.2], "spread": [7.2, 5.9, 4.9]}}}, "fastest_reaction_by_r²SCAN+rVV10_at_250_C": {"equation": "RuO₄ → its products* (Ru–O parted)", "doubts": ["Some of these results are doubtful; see the notes after them."], "sort": "the reaction of a pose as DFT relaxed it", "reaction_energy_eV": {"r²SCAN+rVV10": -6.09, "rev-vdW-DF2": -5.41, "optB88-vdW": -5.48, "spread": "0.68 eV (11%)"}, "vibrations": "estimated", "notes_on_the_results": {"doubts": ["No barrier was found on the path to its product, so its rate is an upper limit.", "That nothing hinders its way from the gas is the learned potential's finding alone."]}}, "log10_rate_of_the_fastest_reaction_per_site_per_second": {"r²SCAN+rVV10": [4.3, 4.3, 4.2], "rev-vdW-DF2": [4.3, 4.3, 4.2], "optB88-vdW": [4.3, 4.3, 4.2], "spread": [0.0, 0.0, 0.0]}, "other_reactions": [{"equation": "RuO₄ → RuO₃* + O*", "doubts": ["Some of these results are doubtful; see the notes after them."], "r²SCAN+rVV10": {"top_eV": -5.75, "reaction_energy_eV": -5.88}, "notes_on_the_results": {"doubts": ["Its saddle wasn't followed down to the reactants and the products."]}}]}}, "run_times": {"about": "Measured hours of all the calculations that this pair draws on, most of which other records share. A card is a GPU.", "programs": ["dft", "dft", "PET-MAD-S 1.6.0", "simple-dftd3 1.7"], "r²SCAN+rVV10": {"core_hours": 1485.29}, "rev-vdW-DF2": {"core_hours": 180.27}, "optB88-vdW": {"core_hours": 176.8}, "HSE06-D3(BJ)": {"core_hours": 9.86, "card_hours": 0.15}, "ωB97M-V": {"core_hours": 26.18, "card_hours": 0.16}, "searches, and other runs": {"core_hours": 559.18, "card_hours": 0.2}}}